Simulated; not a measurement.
{"formula": "La3PtBi", "space_group": "Cmcm", "property": "magnetic ground state among collinear orders", "method": {"name": "r²SCAN+rVV10", "program": "dft", "known_error": "On metals with no moment on V to Ni or in an f shell in our tests, it told rightly whether a magnet has a net moment or is an antiferromagnet in 4 of 7, gave moments to 7 of 18 that have no magnetic order, and made weak magnets' moments several times too large. Its competing phases and elements may have used any of our builds. Put on one zero, their energies agreed within 0.13 meV per atom in nine of ten, but about one magnetic run in fifty ended in another state."}, "notes": ["The moments are spins alone, and a site's is that within a sphere whose radius is about 0.4 of its atom's shortest bond.", "A label such as La1 counts that element's sites, in the structure's order.", "The values with spin–orbit coupling rest on a further run, with no atom moved and the spins started along c. All the others leave it out.", "The polarisation is averaged over about 0.1 eV.", "r²SCAN+rVV10 can give a metal moments that are too large, or that the real one lacks, and can choose the wrong order."], "caution": "Some of these results are doubtful; see the notes after them.", "structure": {"cell": {"a": 4.662, "b": 12.165, "c": 11.105}, "sites": [["La", "4c", 0, 0.0475, 0.25], ["La", "8f", 0, 0.3485, 0.0432], ["Pt", "4a", 0, 0, 0], ["Bi", "4c", 0, 0.7541, 0.25]], "relaxed_in": "r²SCAN+rVV10", "starting_structure": "a calculated one from the Open Quantum Materials Database"}, "values": {"magnetic_order": "ferromagnetic", "kind_of_order_is_decided_in_this_method": false, "net_moment_μB_per_formula_unit": 0.63, "magnetisation_T": 0.047, "site_moments_μB": {"La1": 0.08, "La2": 0.03}, "spin_polarisation_at_fermi_level_percent": 12, "with_spin_orbit": {"net_spin_moment_μB_per_formula_unit": 0.56}, "without_it_on_the_same_k_points": {"net_spin_moment_μB_per_formula_unit": 0.56}, "list_of_orders": [{"order": "parallel spins", "energy_meV_per_magnetic_atom": 0}, {"order": "no moments", "energy_meV_per_magnetic_atom": 50}]}, "ground_state": {"method": "r²SCAN+rVV10", "program": "dft", "energy_above_hull_meV_per_atom": 59}, "notes_on_the_results": {"notes": ["A rougher run with slight opposed spins ended close enough in energy to parallel spins that those may not be the lowest, so the kind of order isn't decided.", "By their coarse meshes of k-points, the list's energies can be several meV off.", "Another structure of this formula, one from Alexandria in space group Pnma, lies 48 meV per atom below the crystal.", "This is the lowest state found from seven collinear starts. The list's distances and energies, per magnetic atom, are from rougher runs with fewer k-points, on the structure relaxed from parallel spins. With the two compared states relaxed and with the full k-points, the best other state lies 35 meV per magnetic atom higher. Most of the moment lies outside the spheres of the atoms that count as magnetic, so these energies aren't couplings between those atoms' spins. One rougher run, whose opposed spins are slight within the atomic spheres, ended 11.9 meV per magnetic atom above parallel spins, and isn't counted among the other states. So parallel spins may lead by less or not at all. The atoms that count as magnetic here are 1/3 of the La."]}}